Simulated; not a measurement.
{"formula": "Rb2CaCd2Te4", "space_group": "C2/m", "property": "orbital make-up of the electronic states", "method": {"name": "r²SCAN+rVV10, with Löwdin's projections of the states", "program": "our DFT code", "known_error": "In our tests on 61 crystals, our DFT code and VASP agreed within 0.05 eV on a centre and 1 point on a share nine times in ten, but another choice of orbitals often changes a share by 10 to 60% of itself, and typically moves a centre by 0.1 eV, or by 0.3 for an early metal's d and 0.7 for a metal's p."}, "notes": ["Our DFT code projects the states on free atoms' orbitals, made orthogonal by Löwdin's method, and our own script averages over energy, so counts and shares are approximate.", "A shell's centre is the mean energy of the middle 80% of its filled states, over all its element's atoms, and its marks are the means around their 10% and 90% points. Its count includes its share of the bonds, so a formally empty shell has one too.", "In our tests against measurement (in arXiv:1505.05245 and arXiv:2007.11150), r²SCAN put the d states of Zn and Cd 1.6 to 3.2 eV too high.", "Energies are from the valence-band top, and states are counted down to −17 eV. A shell may have gaps between its marks, so its centre is a mean and needn't be a level. Weight in a distant band can pull a mark far out, and the centre too.", "The shares of the highest filled and the lowest empty state are means over any states that are degenerate with them. Those within 0.3 eV can differ, since a flatter band nearby can outweigh that state.", "The empty d shell of Ca is projected on for the shares, and not for the counts.", "The d shell of Ca is wide enough to take in part of the neighbours' states, so its weight in the filled states can be too high.", "These states are calculated without spin–orbit coupling, which would split Rb 4p and Te 5p.", "The remaining notes are on the crystal's structure and ground state.", "The gap in r²SCAN+rVV10 is typically 20 to 30% too narrow, by our tests.", "With spin–orbit coupling a gap in r²SCAN+rVV10 is usually too narrow, so it needn't be nearer the real one than the gap without."], "caution": "Some of these results are doubtful; see the notes after them.", "structure": {"cell": {"a": 17.142, "b": 4.57, "c": 8.655, "beta": 109.02}, "sites": [["Rb", "4i", 0.1243, 0, 0.5552], ["Ca", "2a", 0, 0, 0], ["Cd", "4i", 0.3297, 0, 0.0218], ["Te", "4i", 0.2055, 0, 0.1922], ["Te", "4i", 0.4873, 0, 0.2437]], "relaxed_in": "r²SCAN+rVV10", "starting_structure": "a calculated one from the Alexandria database"}, "values": {"filled_shells": {"Rb 4p": {"electrons_per_atom": 6.0, "centre_eV": -11.3, "lower_mark_eV": -11.5, "upper_mark_eV": -11.0}, "Cd 4d": {"electrons_per_atom": 10.0, "centre_eV": -8.57, "lower_mark_eV": -9.0, "upper_mark_eV": -8.3}, "Te 5s": {"electrons_per_atom": 1.9, "centre_eV": -10.35, "lower_mark_eV": -11.3, "upper_mark_eV": -7.8}, "Te 5p": {"electrons_per_atom": 5.2, "centre_eV": -1.69, "lower_mark_eV": -3.6, "upper_mark_eV": -0.6}}, "shares_within_0.3_eV_of_the_valence_band_top_percent": {"Te 5p": 95, "Ca 3d": 2, "Cd 4d": 1, "the rest": 3}, "shares_within_0.3_eV_of_the_conduction_band_bottom_percent": {"Te 5p": 19, "Te 5s": 7, "Ca 3d": 1, "the rest": 73}, "shares_of_the_highest_filled_state_percent": {"Te 5p": 96, "Cd 4d": 1, "the rest": 3}, "shares_of_the_lowest_empty_state_percent": {"Te 5s": 22, "Te 5p": 16, "Ca 3d": 2, "the rest": 60}}, "ground_state": {"method": "r²SCAN+rVV10", "program": "our DFT code", "energy_above_hull_meV_per_atom": 0, "magnetic_order": "none"}, "notes_on_the_results": {"notes": ["The highest energy at which Rb 4p holds most of the states is −11.17 eV, with no empty range between that and the next filled states.", "The rest of the states lies in shells that aren't named, such as most elements' outer s, or in no orbital, as between the atoms. At the conduction-band bottom it is so large that the named shells are a poor description. Most metals' empty p shells aren't projected on, so their neighbours' counts and shares take in part of that weight."]}, "run_times": {"this_property": ["Our DFT code, r²SCAN+rVV10 single point with density of states, 2 runs (9 atoms, 108 k-points, 1,183-point k-mesh for the density of states): 40 to 44 s each on 16 vCPUs (AMD EPYC).", "Of these, the runs added for the analysis of the shells (methods run: r²SCAN+rVV10) used 12 vCPU-minutes.", "Of these, the runs added for the analysis of the band edges (methods run: r²SCAN+rVV10) used 11 vCPU-minutes.", "A calculation may also rest on runs that weren't added for it."]}}